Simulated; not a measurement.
{"property": "migration barrier, by several methods", "host": "MoS2", "host_structure": "bulk 2H", "defect": "interstitial Pd", "charge": 0, "unpaired_electrons": 0, "definition": "The highest point of the lowest path that was found on which the guest can travel without end in at least one direction, counted from the defect's lowest form (a form is a relaxed local minimum), at a fixed charge and spin. As for diffusion in equilibrium, the path needn't pass through that form, though a guest that starts there has to get out of it first. The guest may take a host atom's site while that atom stays beside it (within 3.3 Å for the lowest form, unless the path has a lower one, and about 4.7 Å on the way, or 0.3 Å more in the larger cell). It leaves out the energy to form the defect, and any trapping at others. That path is r²SCAN's, for travel within the (0 0 1) plane. A rough first look in r²SCAN tried the charges +2, +1 and 0, and set aside +2, for which it had no lowest form that held its carriers. This one was taken as the lowest of the rest over part of the gap. It needn't be the stable one at a given Fermi level.", "in_every_method": "The structures are r²SCAN's, in fixed supercells on the host's measured lattice (Physical Review B 65, 092105, 2002), and the other methods' values are at those. A method shares the doubts of those that it builds on. There is no zero-point, thermal or spin–orbit term, and the two functionals have no added dispersion term. The values are for supercells with no spin polarisation, and a state with opposite moments on two parts of the defect can be lower.", "check_against_measurements": "Only the two functionals were set against measurements of anything like this defect. The search can miss a lower form or path, which no later method would mend, and a measured barrier can include trapping or be along a harder direction.", "methods": [{"method": "r²SCAN", "program": "dft", "how": "Plane-wave PAW DFT, on the host's measured lattice (Physical Review B 65, 092105, 2002), with the supercell fixed and all atoms free, but for one far atom in each layer, whose two coordinates along the layer were fixed to keep the layers in register. Forms were relaxed from many starts and joined by climbing-image elastic bands, in r²SCAN at 420 eV, in 72 sites with one mean-value k-point. The search then went on from its low forms and hops in 192 sites with one mean-value k-point. In all it took 76 relaxations and 42 bands in r²SCAN. r²SCAN's barrier is from single points on the deciding structures, at 520 eV with 2×2×2 k-points. Those runs were made earlier, and aren't among the times below.", "known_error": "It missed 10 loosely measured barriers of interstitials, most in nitrides, by 0.43 eV on average (at worst 1.15 too low).", "barrier_eV": 0.59}, {"method": "HSE06", "program": "dft", "how": "r²SCAN's value, plus the change from r²SCAN to HSE06 in self-consistent single points, in 72 sites at 520 eV with one mean-value k-point.", "known_error": "With its own structures it did about as well as r²SCAN on those.", "barrier_eV": 0.59}, {"method": "RPA+ on r²SCAN's orbitals", "program": "dft", "how": "r²SCAN's value, plus the change from r²SCAN to exact exchange with random-phase correlation and a local short-range correction, evaluated once on r²SCAN's orbitals. That is for the whole cell of 72 sites at 500 eV, without the cores' correlation, at the one k-point (½, ½, 0).", "known_error": "It wasn't checked on this sort of defect, and was no nearer than r²SCAN to other guests' measured barriers. Another k-point moved its change by up to 0.24 eV in a test with a small gap, and by 0.03 or less in four others.", "barrier_eV": 0.57, "each_run_with_its_scf": ["28.0 minutes on 32 vCPUs, with 24 GiB", "29.0 minutes on 32 vCPUs, with 24 GiB"]}, {"method": "RPA+ on HSE06's orbitals", "program": "dft", "how": "HSE06's value, plus the change from HSE06 to exact exchange with random-phase correlation and a local short-range correction, evaluated once on HSE06's orbitals. That is for the whole cell of 72 sites at 500 eV, without the cores' correlation, at the one k-point (½, ½, 0).", "known_error": "It wasn't checked on this sort of defect, and was no nearer than r²SCAN to other guests' measured barriers. Other k-points moved its change by up to 0.05 eV in five hops in Si and Ge.", "doubts": ["Some of these results are doubtful; see the notes after them."], "barrier_eV": 0.58, "each_run_with_its_scf": ["35.2 minutes on 32 vCPUs, with 29 GiB", "31.1 minutes on 32 vCPUs, with 29 GiB"], "notes_on_the_results": {"doubts": ["The program warned of gap_may_close, as given below."]}}, {"method": "CCSD(T) embedded in RPA+", "program": "dft", "how": "The value in RPA+ on HSE06's orbitals, plus the change when coupled cluster with singles, doubles and perturbative triples replaces it for 64 electrons on and around 1 Pd, 4 S and 1 Mo, in the same cell and at the same k-point. It keeps about 8 to 11 virtual natural orbitals for each occupied one, with an MP2 correction for more. The rest of the crystal stays in RPA+.", "known_error": "It wasn't checked on this sort of defect, and was no nearer than r²SCAN to other guests' measured barriers. A larger region or more virtual orbitals moved it by up to 0.03 eV in five simple closed-shell hops.", "doubts": ["Some of these results are doubtful; see the notes after them."], "barrier_eV": 0.73, "each_run_with_its_scf_and_rpa": ["69.9 minutes on 32 vCPUs, with 42 GiB", "75.5 minutes on 32 vCPUs, with 41 GiB"], "notes_on_the_results": {"doubts": ["The region's orbitals weren't clearly set apart from the rest in both structures, so the two regions may not be alike.", "The program warned of embedding_orbital_count_uncertain and gap_may_close, as given below."]}}], "warnings_in_those_runs": {"gap_may_close": "In an SCF for embedding: The band gap may be spurious or overestimated because this calculation uses exact exchange with too few k-points.", "correlation_precision": "With these settings, the correlated method runs partly below double precision.", "embedding_orbital_count_uncertain": "The ccsd_t region doesn't have a well-defined number of occupied orbitals, so its energy can jump between runs."}, "structures": {"about": "r²SCAN's places in the smaller cell, in Å, of the atoms near the change, at the minimum and then at the saddle, where like atoms are paired by nearness. The saddle needn't lie beside the minimum, so the arrows needn't show a single hop, and an atom's periodic image may be nearer to the guest than the place that is shown. A star marks CCSD(T)'s region.", "unit_cell_ang": [[3.169, 0.0, 0.0], [-1.585, 2.744, 0.0], [0.0, 0.0, 12.324]], "supercell_ang": [[9.507, 5.489, 0.0], [0.0, -10.978, 0.0], [0.0, 0.0, -12.324]], "atoms": ["Pd* 0.00 0.00 0.00 → 0.87 0.49 0.22", "S* 0.00 -0.01 2.18 → -0.05 -0.03 2.16", "S* 1.70 -1.00 -1.18 → 1.71 -1.01 -1.23", "S* 0.00 1.97 -1.18 → -0.01 1.97 -1.23", "S* -1.70 -1.00 -1.18 → -1.57 -0.92 -1.17", "Mo* 0.00 -0.01 -2.71 → 0.03 0.00 -2.72", "S 3.14 -0.02 2.01 → 3.13 -0.02 2.02", "S 1.56 2.72 2.01 → 1.56 2.71 2.02", "S 3.17 1.82 -1.19 → 3.18 1.82 -1.21"]}, "run_times": ["r²SCAN single point, in the DFT code, 2 runs (73 atoms): 11 to 13 s each on 16 vCPUs (AMD EPYC).", "HSE06 single point, in the DFT code, 2 runs (73 atoms): 55 s each on 16 vCPUs (AMD EPYC).", "RPA+ single point on r²SCAN's orbitals, in the DFT code, 2 runs (73 atoms): 1,683 to 1,742 s each on 32 vCPUs (AMD EPYC).", "RPA+ single point on HSE06's orbitals, in the DFT code, 2 runs (73 atoms): 1,871 to 2,113 s each on 32 vCPUs (AMD EPYC).", "CCSD(T) within RPA+ single point on HSE06's orbitals, in the DFT code, 3 runs (73 atoms): 4,195 to 4,574 s each on 32 vCPUs (AMD EPYC)."]}